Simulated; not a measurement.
{"material": "amorphous Ga₅₆In₃₄Sn₁₀ oxide", "family": "amorphous oxide semiconductors", "design": {"base": "Ga", "second": "In", "second_percent": 34, "third": "Sn", "third_percent": 10, "fourth": null, "fourth_percent": 0}, "nominal_atomic_percent": {"Ga": 21.96, "In": 13.33, "O": 60.78, "Sn": 3.92}, "method": "One cell of this glass, which learned potentials quenched from the melt and DFT then relaxed. One cell's values scatter about the glass's. Springs kept the hot anions from pairing. So fast a quench leaves more disorder than a real glass has, and the composition may really crystallise or unmix. VASP then calculated the cells in r²SCAN+rVV10 at one k-point, without spin. A cell counts as relaxed if no force is over 0.15 eV/Å. A learned potential proposes how the ions follow a strain or a field, and directions in which it slides are pinned. That can leave one cell's modulus a fifth too high. The moduli are Voigt's averages, an upper bound. Neighbours are counted within 1.32 times the cation's usual distance to its three nearest anions, and their means are over the cations. The mean bond length averages each kind of bond's median. The formation energy is from the elements' crystals and molecules, whose runs had their own cutoff and k-meshes, with no correction. The electrons' responses are plain r²SCAN's. The spectrum is of independent electrons on a finer mesh, with the empty bands raised by HSE06's shift. Tauc's line is fitted where α is 30,000 to 200,000 per cm, and no gap is given where it ends well below the cells' lowest transitions. The index is at 633 nm, from ε∞ in a finite field, with that spectrum's dispersion.", "check_against_measurements": {"summary": "Against measurements on dense films and bulk glasses of oxides and oxynitrides, this method's mean error, and its root-mean-square error in a change, were: density 1% low and 5% (45 cases); Young's modulus 18% low and 21% (29 cases); index 1% high and 3% (34 cases); dielectric constant κ 3% low and 37% (76 cases); Tauc gap 13% low and 23% (31 cases, and 1 with no value). Over amorphous materials of all sorts, they were 1% high and 2% for 50 bond lengths, and 1% high and 13% for 53 coordination numbers. No formation energy or thermal conductivity was compared.", "properties": {"density": {"bar": "met", "least_change_taken_as_resolved": "12%"}, "Young's modulus": {"bar": "missed, with an error in a change of 21% (23% among films), against a bar of 11% and 64% for predicting no change", "least_change_taken_as_resolved": "26%"}, "refractive index": {"bar": "missed, with an error in a change of 4.1% among films, against a bar of 3.5% and 19% for predicting no change", "least_change_taken_as_resolved": "7%"}, "dielectric constant κ": {"bar": "missed, with an error in a change of 37% (45% among films), against a bar of 15% and 90% for predicting no change", "least_change_taken_as_resolved": "57%"}, "mean bond length": {"bar": "missed, with an error in a change of 2.7% among films, against a bar of 2% and 22% for predicting no change", "least_change_taken_as_resolved": "4%"}, "mean coordination number": {"bar": "missed, with an error in a change of 13% (15% among films), against a bar of 10% and 69% for predicting no change", "least_change_taken_as_resolved": "17%"}}}, "atoms_in_the_cell": {"Ga": 22, "In": 14, "O": 62, "Sn": 4}, "density_g_per_cm3": 6.269, "youngs_modulus_gpa": 144.262, "mean_coordination": 5.275, "mean_bond_length_angstrom": 2.034, "formation_energy_ev_per_atom": -1.929, "bulk_modulus_gpa": 126.25, "shear_modulus_gpa": 55.08, "failures": [], "structure_from_the_learned_potential": {"cubic_cell_side_angstrom": 10.71, "positions_angstrom": {"Ga": [[6.016, 2.108, 7.495], [9.002, 3.248, 8.936], [6.928, 5.514, 9.692], [7.377, 3.199, 1.21], [5.405, 9.582, 7.185], [1.129, 4.677, 8.594], [4.476, 5.961, 2.4], [8.745, 1.547, 6.465], [0.168, 3.67, 5.92], [10.008, 9.544, 8.12], [3.133, 2.767, 7.287], [4.55, 0.998, 1.388], [2.046, 6.481, 0.439], [7.773, 7.685, 7.654], [10.567, 2.339, 0.587], [9.825, 0.004, 2.556], [8.052, 8.466, 0.062], [5.443, 7.573, 5.189], [4.088, 8.746, 2.735], [0.863, 1.137, 8.729], [4.142, 0.579, 9.084], [10.396, 6.93, 5.888]], "In": [[2.209, 8.703, 7.367], [4.652, 5.698, 7.593], [6.764, 0.92, 3.481], [9.95, 5.655, 0.59], [7.858, 6.318, 3.092], [4.723, 8.281, 10.25], [7.373, 0.534, 9.989], [8.384, 9.278, 4.813], [2.499, 5.693, 5.173], [3.877, 0.541, 4.79], [9.586, 3.46, 3.318], [2.113, 3.248, 2.68], [4.234, 3.855, 10.435], [1.636, 9.799, 0.34]], "O": [[6.47, 9.412, 10.694], [8.976, 9.778, 9.738], [7.683, 2.633, 2.935], [3.804, 4.185, 6.151], [8.729, 2.303, 10.695], [0.193, 8.14, 7.196], [4.907, 7.606, 1.544], [7.848, 1.882, 8.199], [10.543, 10.069, 4.239], [2.634, 1.469, 8.566], [4.073, 7.251, 3.926], [6.005, 5.089, 2.989], [8.749, 4.885, 9.676], [0.763, 5.255, 6.787], [6.302, 1.472, 0.918], [1.444, 2.448, 6.504], [8.583, 7.237, 1.273], [3.507, 2.507, 1.224], [10.605, 9.377, 1.57], [2.316, 9.122, 2.456], [8.473, 9.225, 7.006], [5.867, 5.681, 5.61], [7.609, 0.497, 5.433], [6.931, 7.884, 4.17], [3.347, 5.318, 1.003], [5.003, 2.386, 9.083], [5.074, 6.286, 9.55], [3.973, 9.4, 8.387], [9.23, 3.538, 6.964], [10.286, 0.612, 7.29], [8.656, 4.927, 4.565], [3.487, 4.65, 3.581], [1.24, 7.252, 4.809], [5.011, 9.532, 5.417], [0.189, 3.046, 9.054], [0.786, 6.657, 1.796], [0.764, 4.193, 4.208], [5.024, 2.106, 3.796], [6.257, 4.308, 0.246], [3.799, 10.582, 0.088], [8.765, 6.434, 6.758], [0.592, 3.866, 1.276], [4.429, 1.567, 6.586], [1.061, 9.868, 8.862], [3.314, 7.003, 6.699], [6.016, 7.813, 7.088], [2.172, 1.472, 3.902], [10.367, 1.696, 2.337], [4.784, 10.483, 2.839], [8.646, 4.651, 1.831], [0.755, 0.954, 10.592], [9.577, 7.575, 4.168], [2.961, 4.263, 8.628], [0.805, 5.912, 9.874], [9.965, 2.067, 5.06], [8.106, 10.189, 2.831], [6.579, 4.727, 8.011], [6.629, 3.079, 5.913], [5.971, 0.227, 8.283], [2.272, 10.273, 5.925], [7.664, 7.245, 9.398], [2.616, 8.038, 10.415]], "Sn": [[7.694, 4.791, 6.302], [5.23, 3.938, 4.56], [0.857, 0.797, 5.295], [0.6, 8.18, 3.118]]}}, "structure_relaxed_by_dft": {"cubic_cell_side_angstrom": 10.687, "positions_angstrom": {"Ga": [[6.009, 2.104, 7.482], [8.971, 3.251, 8.918], [6.899, 5.512, 9.683], [7.347, 3.204, 1.235], [5.411, 9.555, 7.166], [1.121, 4.677, 8.566], [4.482, 5.927, 2.378], [8.711, 1.545, 6.44], [0.154, 3.672, 5.896], [9.988, 9.529, 8.106], [3.127, 2.759, 7.257], [4.532, 0.993, 1.395], [2.048, 6.469, 0.432], [7.764, 7.671, 7.655], [10.546, 2.356, 0.565], [9.801, 0.012, 2.529], [8.045, 8.474, 0.094], [5.415, 7.543, 5.187], [4.081, 8.711, 2.73], [0.865, 1.136, 8.71], [4.137, 0.567, 9.063], [10.379, 6.9, 5.88]], "In": [[2.208, 8.673, 7.348], [4.63, 5.674, 7.582], [6.743, 0.904, 3.451], [9.926, 5.661, 0.591], [7.853, 6.304, 3.101], [4.725, 8.274, 10.222], [7.354, 0.551, 9.979], [8.355, 9.252, 4.798], [2.495, 5.68, 5.134], [3.864, 0.526, 4.778], [9.572, 3.458, 3.305], [2.103, 3.238, 2.665], [4.215, 3.837, 10.408], [1.636, 9.78, 0.336]], "O": [[6.455, 9.418, 0.006], [8.959, 9.779, 9.72], [7.662, 2.632, 2.968], [3.802, 4.169, 6.126], [8.694, 2.303, 10.679], [0.193, 8.116, 7.188], [4.911, 7.579, 1.53], [7.836, 1.873, 8.181], [10.511, 10.047, 4.22], [2.636, 1.479, 8.555], [4.053, 7.208, 3.911], [6.015, 5.058, 2.979], [8.726, 4.89, 9.661], [0.762, 5.262, 6.761], [6.291, 1.476, 0.948], [1.433, 2.448, 6.487], [8.575, 7.229, 1.294], [3.484, 2.497, 1.22], [10.574, 9.346, 1.548], [2.309, 9.111, 2.454], [8.447, 9.216, 6.991], [5.86, 5.653, 5.591], [7.574, 0.486, 5.41], [6.91, 7.859, 4.168], [3.335, 5.29, 0.995], [5.011, 2.374, 9.081], [5.055, 6.276, 9.53], [3.966, 9.379, 8.359], [9.208, 3.535, 6.954], [10.261, 0.616, 7.26], [8.669, 4.919, 4.57], [3.488, 4.625, 3.56], [1.252, 7.254, 4.8], [4.992, 9.496, 5.4], [0.188, 3.041, 9.043], [0.793, 6.645, 1.802], [0.78, 4.202, 4.192], [4.998, 2.088, 3.777], [6.222, 4.307, 0.264], [3.791, 10.545, 0.095], [8.746, 6.411, 6.762], [0.597, 3.883, 1.262], [4.424, 1.549, 6.57], [1.068, 9.849, 8.841], [3.321, 6.987, 6.663], [6.003, 7.775, 7.082], [2.16, 1.462, 3.887], [10.352, 1.707, 2.326], [4.782, 10.449, 2.84], [8.625, 4.644, 1.828], [0.763, 0.956, 10.58], [9.552, 7.55, 4.166], [2.958, 4.264, 8.604], [0.795, 5.921, 9.842], [9.935, 2.069, 5.035], [8.082, 10.153, 2.797], [6.558, 4.697, 8.001], [6.626, 3.058, 5.895], [5.977, 0.217, 8.272], [2.259, 10.249, 5.916], [7.64, 7.247, 9.406], [2.621, 8.026, 10.387]], "Sn": [[7.673, 4.78, 6.289], [5.223, 3.912, 4.538], [0.845, 0.794, 5.283], [0.593, 8.17, 3.115]]}}, "run_times": ["melt and quench on the learned potential PET-MAD-S 1.6 (with VASP's single points, to correct its pressure), 6 runs (97 to 102 atoms): 1,913 to 3,646 s each on 16 vCPUs (AMD EPYC, Intel Xeon).", "r²SCAN+rVV10 relaxation in VASP, 6 runs (97 to 102 atoms): 878 to 4,714 s each on 16 vCPUs (AMD EPYC, Intel Xeon).", "r²SCAN response to a field in VASP, 4 runs (97 to 102 atoms): 1,621 to 2,970 s each on 16 vCPUs (AMD EPYC, Intel Xeon).", "r²SCAN+rVV10 force constants in VASP, 4 runs (97 to 102 atoms): 1,432 to 2,077 s each on 16 vCPUs (AMD EPYC, Intel Xeon).", "r²SCAN+rVV10 elastic constants in VASP, 6 runs (97 to 102 atoms): 1,476 to 3,312 s each on 16 vCPUs (AMD EPYC, Intel Xeon).", "HSE06 levels in VASP, 4 runs (97 to 102 atoms): 170 to 374 s each on 16 vCPUs (AMD EPYC).", "r²SCAN optical spectrum in VASP, 4 runs (97 to 102 atoms): 1,302 to 1,895 s each on 16 vCPUs (AMD EPYC, Intel Xeon)."]}